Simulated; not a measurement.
{"formula": "C10H8O2", "space_group": "P-1", "property": "spin–orbit splittings at the band edges", "method": {"name": "r²SCAN with spin–orbit coupling", "program": "dft", "known_error": "In our tests on 11 semiconductors with no atom heavier than tellurium, r²SCAN's split-off energies were typically 5% under the measured ones (in Carrier and Wei, arXiv:cond-mat/0403409), while its gaps are usually too narrow, and its spin splittings have had only one test against measurement (Sakano et al., arXiv:1205.3005)."}, "notes": ["The bands, and so the gap, were made self-consistent with spin–orbit coupling, with no atom moved.", "The crystal has an inversion, which with time reversal keeps every level twofold, so no band's spins are split.", "Coordinates of k are in the reciprocal axes of the conventional cell.", "The remaining notes are on the crystal's structure and ground state.", "In a crystal of molecules, the gap in r²SCAN+rVV10 was typically 35 to 45% narrower than by G₀W₀ in our tests."], "caution": "The crystal's structure or ground state is in some doubt; see the notes after the results.", "values": {"r²SCAN_gap_without_the_coupling_eV": 2.96, "r²SCAN_gap_with_the_coupling_eV": 2.96, "valence_top_at": "zone-boundary point k = (0, 0.5, 0.5)", "conduction_bottom_at": "near k = (0.12, −0.08, 0.17)", "valence_spin_splitting_meV": 0, "valence_spin_splitting_coefficient_α_eV_Å": 0, "conduction_spin_splitting_meV": 0, "conduction_spin_splitting_coefficient_α_eV_Å": 0}, "structure": {"cell": {"a": 4.1, "b": 10.025, "c": 9.87, "alpha": 67.47, "beta": 81.04, "gamma": 88.14}, "sites": [["C", "2i", 0.0066, 0.2831, 0.5078], ["C", "2i", 0.0733, 0.1826, 0.3177], ["C", "2i", 0.059, 0.8034, 0.9584], ["C", "2i", 0.1054, 0.7051, 0.7697], ["C", "2i", 0.1281, 0.178, 0.4548], ["C", "2i", 0.167, 0.605, 0.5795], ["C", "2i", 0.2255, 0.5964, 0.7185], ["C", "2i", 0.2302, 0.9424, 0.8763], ["C", "2i", 0.3741, 0.0578, 0.8136], ["C", "2i", 0.4151, 0.4775, 0.8051], ["H", "2i", 0.0501, 0.2782, 0.615], ["H", "2i", 0.1078, 0.7607, 0.0728], ["H", "2i", 0.2077, 0.1854, 0.0402], ["H", "2i", 0.1711, 0.0991, 0.2801], ["H", "2i", 0.2689, 0.0906, 0.5213], ["H", "2i", 0.2622, 0.521, 0.5421], ["H", "2i", 0.4973, 0.1613, 0.7608], ["H", "2i", 0.4623, 0.4773, 0.9121], ["O", "2i", 0.1749, 0.6935, 0.9035], ["O", "2i", 0.479, 0.6196, 0.2347]], "relaxed_in": "r²SCAN+rVV10", "starting_structure": "a measured one from the Crystallography Open Database"}, "ground_state": {"method": "r²SCAN+rVV10", "program": "dft", "energy_above_hull_meV_per_atom": 345, "magnetic_order": "none"}, "notes_on_the_results": {"notes": ["Without the coupling, neither edge is a threefold level that lies clear of the other bands, so no split-off energy is given.", "The remaining notes are on the crystal's structure and ground state.", "Its volume ends 10% smaller and its cell's a ends 8% shorter than in the measured structure from which it began. The calculation leaves out thermal and zero-point expansion."]}, "run_times": {"this_property": ["r²SCAN single point, 2 runs (40 atoms): 3 s (30 k-points) and 26 s (120 k-points) on 16 vCPUs.", "r²SCAN single point with band energies, 2 runs (40 atoms, 30 k-points): 9 s (bands at 37 k-points) and 15 s (bands at 97 k-points) on 16 vCPUs (Intel Xeon).", "r²SCAN+SOC single point with band energies (40 atoms, 30 k-points, with a search for the band edges over many further k-points): 34 s on 16 vCPUs (Intel Xeon).", "Together these used 23 vCPU-minutes."]}}